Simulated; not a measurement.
{"formula": "Na2PbNpBr8", "space_group": "P2/m", "property": "relaxed structure and formation energy", "method": {"name": "r²SCAN+U (U = 1 eV on Np)", "program": "dft", "known_error": "On 18 oxides and halides of Np and Pu in our tests, each left out of the fit of its elements' energies, it missed measured formation enthalpies by 0.04 eV per atom on average, but, partly against estimated enthalpies, it put some halides 0.05 to 0.27 too low."}, "notes": ["A learned potential took the relaxation's first steps, and DFT finished it. No distortion of lower symmetry was looked for, except any that an order of spins or orbitals brings, so the crystal may be unstable against one.", "The values with spin–orbit coupling rest on a further run, with no atom moved and the spins started along c. All the others leave it out. Without spin–orbit coupling, the formation energy of a compound of Pb or Bi is probably too low.", "The hull is built from a list of measured and predicted phases of these elements, in the same method. Most of those were relaxed by a learned potential and then loosely by DFT, which in a few left the potential's cell as it was.", "The energies of the metals with a U, and of O₂, F₂ and Cl₂, each have a shift that is fitted to measured formation enthalpies.", "In our tests on halides, partly against estimated enthalpies, the method favoured trivalent Np too much, by up to 0.25 eV per atom, which bears on the energy above the hull.", "A label such as Br1 counts that element's sites, in the structure's order.", "The formation energy is relative to bcc Na, fcc Pb, Np's fitted energy and solid Br₂.", "Our list of phases has no other structure of this formula, so none was compared.", "The moments on neptunium are the spins alone, without the orbital moment, which opposes the spin and is usually as large or larger. The real moments on neptunium, and their order, may be quite different, or they may vanish.", "Neptunium has no stable isotope, so this crystal is radioactive.", "The formation energy isn't corrected for spin–orbit coupling.", "In our tests on NpO₂ and PuO₂, the gap in r²SCAN+U was 0.9 to 1.4 eV too narrow (against the measured gaps in McCleskey et al., J. Appl. Phys. 113, 013515, 2013).", "r²SCAN+U can choose the wrong magnetic order, or give one to a crystal that really has none."], "caution": "Some of these results are doubtful; see the notes after them.", "values": {"formation_energy_eV_per_atom": -1.521, "energy_above_hull_meV_per_atom": 29, "band_gap_eV": 0.93, "gap_is_direct": false, "least_direct_gap_eV": 0.94, "density_g_per_cm3": 4.51, "volume_Å3_per_atom": 34.63, "magnetic_order": "ferromagnetic", "kind_of_order_is_decided_in_this_method": false, "net_moment_μB_per_formula_unit": 3.0, "band_gap_with_spin_orbit_eV": 0.9, "dimensions_of_bonding": 3, "is_polar": false, "nearest_neighbours_Å": {"Np–Br": 2.77, "Na–Br": 2.85, "Pb–Br": 2.92}, "neighbours": {"Na": "6 Br (2 at 2.85, 2 at 3.06 and 2 at 3.09 Å) [NaBr₆ octahedron, angles 83 to 97°]", "Pb": "6 Br (2 at 2.92 and 4 at 3.10 Å) [PbBr₆ octahedron, angles 77 to 103°]", "Np": "6 Br (2 at 2.77 and 4 at 2.79 Å) [NpBr₆ octahedron]", "Br1": "2 Na at 2.85 Å and 1 Pb at 2.92 Å", "Br2": "1 Np at 2.77 Å and 2 Na at 3.06 Å", "Br3": "1 Np at 2.79 Å, 1 Na at 3.09 Å and 1 Pb at 3.10 Å"}, "lowest_mixture_of_other_formulas": [{"formula": "Na2NpBr6", "space_group": "P-3m1", "share_of_atoms": 0.75, "formation_energy_eV_per_atom": -1.71, "structure_is_by_analogy": true}, {"formula": "PbBr2", "space_group": "C2/c", "share_of_atoms": 0.25, "formation_energy_eV_per_atom": -1.07, "structure_is_from": "our own calculations"}], "energy_above_that_mixture_meV_per_atom": 29}, "structure": {"cell": {"a": 6.679, "b": 8.868, "c": 7.024, "beta": 92.56}, "sites": [["Na", "2i", 0, 0.2411, 0], ["Pb", "1g", 0.5, 0, 0.5], ["Np", "1h", 0.5, 0.5, 0.5], ["Br", "2m", 0.2333, 0, 0.1593], ["Br", "2n", 0.2465, 0.5, 0.177], ["Br", "4o", 0.2688, 0.2737, 0.6557]], "relaxed_in": "r²SCAN+U (U = 1 eV on Np)", "before_relaxation": {"source": "a calculated one from the Alexandria database", "space_group": "P2/m", "cell": {"a": 6.85, "b": 8.938, "c": 7.131, "beta": 93.61}, "sites": [["Na", "2i", 0, 0.2405, 0], ["Pb", "1g", 0.5, 0, 0.5], ["Np", "1h", 0.5, 0.5, 0.5], ["Br", "2m", 0.2297, 0, 0.1627], ["Br", "2n", 0.2425, 0.5, 0.1834], ["Br", "4o", 0.2802, 0.2748, 0.657]]}}, "notes_on_the_results": {"notes": ["Another state ties with parallel spins, which are shown by convention.", "The lowest orders that were compared lie within 1 meV per magnetic atom of each other, so in this method the crystal would order only below about 10 K, if at all, unless other pairs of spins couple more strongly.", "Through its 6 Br, Na shares edges with 2 Na, and corners with 4 Pb and 4 Np. Through its 6 Br, Pb shares edges with 2 Np, and corners with 8 Na. Through its 6 Br, Np shares edges with 2 Pb, and corners with 8 Na.", "The PbBr₂ in the mixture lies 8 meV per atom below a measured form, which is in space group Pnma (COD 9009196).", "The magnetic order is undecided, since the lowest states are too close to rank with confidence.", "Occupations of the f shells' natural orbitals, out of 1 for each spin, with U = 1 eV on Np: Np, majority 1.00 × 3, 0.17, 0.16 × 2, 0.00 and minority 0.10, 0.09 × 2, 0.03, 0.02 × 2, 0.00. These 5f orbitals are found without spin–orbit coupling, which would mix them, so the real states are combinations of them.", "The electrons with a U may settle in several states, and this is the lowest that a search found in this cell.", "The band gap is indirect, from the zone-boundary point k = (0.5, 0.5, 0) to the zone-boundary point k = (0.5, 0, 0). Both edges of the gap belong to the majority spin. The least direct gap within one spin lies at the zone-boundary point k = (0.5, 0.5, 0). Here k is in the reciprocal axes of the conventional cell.", "Spin–orbit coupling changes the gap by at most a third, and on average narrows the direct gaps by under a third of the least one, so the bands are taken not to be inverted by it."]}, "run_times": {"relaxation_and_ground_state": ["The learned potential PET-OMat, first guess at the structure, which DFT may not use (12 atoms): 11 s on 4 vCPUs (AMD EPYC).", "r²SCAN+U single point, 8 runs (12 atoms): from 26 s (16 k-points, spin-polarised, light settings) to 1.7 min (24 k-points, spin-polarised) on 4 vCPUs (Intel Xeon), summing to 9.1 min.", "r²SCAN+U single point, 13 runs (spin-polarised): from 25 s (12 atoms, 54 k-points, light settings) to 93 s (24 atoms, 32 k-points, light settings) on 16 vCPUs (Intel Xeon), summing to 10 min.", "r²SCAN+U search for the lowest filling of the orbitals, 2 runs (12 atoms, 8 k-points, spin-polarised, light settings): 34 s to 2.8 min each on 4 vCPUs (Intel Xeon).", "r²SCAN+U relaxation, 2 runs (12 atoms, spin-polarised): 50 s (48 k-points, 2 steps) and 3.4 min (24 k-points, 12 steps) on 16 vCPUs (Intel Xeon).", "r²SCAN+U single point with band energies, 3 runs (12 atoms, spin-polarised): from 27 s (36 k-points, bands at 14 k-points) to 2.2 min (108 k-points, bands at 124 k-points) on 16 vCPUs (Intel Xeon), summing to 3.8 min.", "r²SCAN+U+SOC single point with band energies, 2 runs (12 atoms, 36 k-points): 2.0 min (bands at 14 k-points) and 8.5 min (with a search for the band edges over many further k-points) on 16 vCPUs (Intel Xeon).", "Together these used 8.5 vCPU-hours."]}}